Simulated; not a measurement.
{"step": "Ir(EtCp)(chd)* → Ir(cyclo[CH2CHCHCHCHCH])(EtCp)* + H*", "covered_by": "O*, 8 in the cell, or 5.0 a nm²", "abbreviations": {"EtCp": "ethylcyclopentadienyl, C7H9", "chd": "1,3-cyclohexadiene, C6H8"}, "face": "Ir(111)", "about": "Part of a network of reactions for the thermal atomic layer deposition of Ir on itself. The slab was cut from the crystal at rev-vdW-DF2's lattice (a = 3.859 Å), and is 11.1 Å thick, with its lowest 67% of atoms held. In rev-vdW-DF2's tests of this slab with Cl, CO and an adatom, a finer k-mesh than the energies' moved an energy of adsorption by up to 0.02 eV (1.0%), a wider cell (where the site was the same) by 0.05 eV (2.3%), and more held layers by 0.06 eV (2.9%), where the percentages are of those energies' mean size.", "method": "Plane-wave PAW DFT in our DFT code. rev-vdW-DF2 made the structures and vibrations, from starts that learned potentials proposed, and r²SCAN+rVV10, optB88-vdW and RPBE are single points on those structures. optB88-vdW is close kin to rev-vdW-DF2, so their agreement shows little. RPBE has no dispersion, so it binds large fragments too weakly, to the slab and to each other. A star marks what is adsorbed. Energies are electronic, with no zero-point energy unless they say so. PET-MAD ran with D3 dispersion. The slab is Ir150, with its lowest 100 atoms held, in a cell of 1.61 nm² by 32.5 Å, with a dipole correction. Its k-mesh is 2×2 shifted for structures and 3×3 shifted for energies, which are extrapolated from a Gaussian smearing of 0.2 eV. Each energy had a search for lower electronic states. rev-vdW-DF2's also tested for a magnet, and the other methods have spin only where it found one. In a bond or a structure the slab's atoms are marked (s) and the layer's (l), and z is from the slab's highest atom under the layer alone. Atoms count as bonded within 1.22 times the sum of their covalent radii plus 0.1 Å, and hollows of different stacking aren't told apart. Wavenumbers are with the slab held still, so by the reduced mass the stretch of a bond to one of its atoms is too low, by up to about half where that atom is much the lighter. The layer is held still too, so the stretch of a heavy atom's bond to one of its light atoms can be several times too low. The layer's copies are spectators, and whatever the equation names is added to them. Every structure has that same count, which stay whole on the slab but are arranged anew, and its energy is taken against the layer alone, as its own search arranged it, which needn't be the lowest way. What is added can squeeze the spectators into the rest of a small cell, which can cost more than on a wide face at this coverage. Only a metal atom that is added, bare or in a complex, may bond to spectators, and not if one of its ligands is their like. Any other bond to one counts as another species, and so as another step. Whether such a layer would form, or last at a process's temperature, isn't tested here. Each reactant and product is at its lowest found, in a cell of its own with the whole layer. But Ir(EtCp)(chd)* was sought by landing the free molecule, so a lower form may lie behind a barrier. A path may pass through such a form, and the values still count from the given one.", "the_layer_alone_in_rev-vdW-DF2": {"copies_by_their_bonds": {"O to 3 Ir": 8}}, "search": "The learned potential PET-MAD began 18 scans and 40 guesses with the bonds half made, tried tops in 64 further arrangements of the spectators, and refined the lowest. DFT tried 3 of its lowest paths, and a lower one may exist. Moves between sites, of the spectators too, are taken to be faster than the step.", "known_errors": ["Against 15 barriers of small molecules on Ru, Rh, Ir and NiAl, derived from measurements (three are those of functionals that match molecular beams, one of them RPBE), the mean absolute error was 0.41 eV (46% of the mean size) in rev-vdW-DF2, 0.50 (55%) in r²SCAN+rVV10, 0.35 (39%) in optB88-vdW and 0.16 (18%) in RPBE. On average rev-vdW-DF2 put the 7 from the gas 0.56 eV (77%) too low, the 5 splittings on the surface 0.29 eV (31%) too low and the 3 recombinations 0.28 eV (22%) too high. In rev-vdW-DF2, 29 differences between them of over 0.2 eV (0.87 on average) were 58% off, and 86% had the right sign. So rev-vdW-DF2 missed our pass mark (0.2 eV and 25%, with differences under 50% off and 85% right in sign). RPBE met it. Trends between faces are barely tested. No measured case had a halogen, a precursor or a large ligand, or was on Mo or a silicide.", "In all 26 whole reactions that were checked against tabulated enthalpies (of metal halides, carbonyls and RuO₄), all four methods put the way from the gaseous precursor to the film too far uphill, by a mean 1.6 to 1.9 eV a molecule (47% to 57% of the mean size). Their spread doesn't show this error, and how it's shared among the steps is unknown.", "That check is of clean faces. Among spectators only two values were checked, water's binding among O on Ru and CO's barrier to burning among O on Rh (with 0.44 of a layer, against the measured 0.5), and the mean absolute error was 0.18 eV (20% of the mean size) in rev-vdW-DF2, 0.33 (37%) in r²SCAN+rVV10, 0.18 (21%) in optB88-vdW and 0.27 (30%) in RPBE. These are too few for a pass.", "A lower arrangement may exist. A fragment that is no step's reactant has seldom had such a start.", "Of 161 random states and tops on covered faces, a search twice as long from another seed found one lower by over 0.1 eV for 29 (18%), by 1.12 eV at most, and only a higher one for 25. It found one for 1 of the 2 that had none.", "In 14 random cases with no spin in the narrower cells, VASP's r²SCAN+rVV10 gave the saddles' heights over their two ends within 0.008 eV of this program's on average (1.0% of their mean size), and 0.04 eV at worst."], "outcome": "The top is a saddle that was converged on DFT's forces, with a negative curvature along its mode. DFT relaxations from its two sides gave the structures before and after it. Those could stop at 0.05 eV/Å, so either may be a shelf and no true minimum.", "top_above_the_reactants_eV": {"covered": {"rev-vdW-DF2": 0.5, "r²SCAN+rVV10": 0.45, "optB88-vdW": 0.49, "RPBE": 0.43, "range": "0.07 eV, 15% of their mean size (0.05 eV without RPBE)"}, "clean": {"rev-vdW-DF2": 0.52, "r²SCAN+rVV10": 0.67, "optB88-vdW": 0.51, "RPBE": 0.06}}, "top_above_the_free_molecule_eV": {"covered": {"rev-vdW-DF2": -0.81, "r²SCAN+rVV10": -1.18, "optB88-vdW": -0.98, "RPBE": 0.64, "range": "1.82 eV, 202% of their mean size (0.37 eV without RPBE)", "signs": "differ, but only by RPBE's"}, "clean": {"rev-vdW-DF2": -0.77, "r²SCAN+rVV10": -1.04, "optB88-vdW": -0.88, "RPBE": 0.61}}, "rise_of_the_top_from_the_clean_face_eV": {"rev-vdW-DF2": -0.04, "r²SCAN+rVV10": -0.14, "optB88-vdW": -0.1, "RPBE": 0.03, "range": "0.17 eV, of values near zero (0.10 eV without RPBE)", "signs": "too near zero to tell"}, "rates": {"about": "By transition-state theory, at kT/h over the highest in free energy of the top and the two sides, with no tunnelling, diffusion or count of equivalent paths. Where two fragments meet, a constant is per site, and is to be multiplied by both coverages. The adsorbate's atoms vibrate harmonically on a rigid slab, with imaginary modes and those under 50 cm⁻¹ raised to that, which understates the entropy of what is loosely bound. They leave out the layer's own vibrations and the entropy of its arrangements. The products apart have no energy here, so no rise to them is counted.", "°C": [200, 300, 400], "forward": {"rev-vdW-DF2_zero_point_change_to_the_top_eV": -0.13, "rev-vdW-DF2_prefactor_over_the_top_at_300_°C_per_s": "2.8e+12", "log10_rate_constant_per_s": {"rev-vdW-DF2": [8.4, 9.2, 9.7], "r²SCAN+rVV10": [9.0, 9.7, 10.1], "optB88-vdW": [8.5, 9.3, 9.8], "RPBE": [9.2, 9.8, 10.2], "range": [0.8, 0.6, 0.5], "range_without_RPBE": [0.6, 0.5, 0.4]}}, "from_the_gas": {"about": "Of an ideal gas that is trapped at every collision, and then either leaves or takes this step, on 15 sites a nm². It assumes a free way to where the path begins, which may be a ready hole in the layer, so the real chance may be orders of magnitude lower.", "collisions_per_site_and_s_at_10_Pa": [4200.0, 3800.0, 3500.0], "log10_chance_per_collision_if_the_way_in_is_free": {"rev-vdW-DF2": [0.0, 0.0, 0.0], "r²SCAN+rVV10": [0.0, 0.0, 0.0], "optB88-vdW": [0.0, 0.0, 0.0], "RPBE": [-11.5, -10.3, -9.4], "range": [11.5, 10.3, 9.4], "range_without_RPBE": [0.0, 0.0, 0.0]}}}, "in_rev-vdW-DF2": {"apart": {"Ir(EtCp)(chd)*": "C to 1 Ir", "H*": "H to 1 Ir"}, "along_the_path": {"before": {"eV_against_the_top_on_the_structures_mesh": -0.17, "parting_C27–H29_Å": 1.2, "bonded": "H to 1 Ir"}, "top": {"eV_against_the_top_on_the_structures_mesh": 0.0, "parting_C27–H29_Å": 1.56, "bonded": "H to 1 Ir"}, "after": {"eV_against_the_top_on_the_structures_mesh": -0.36, "parting_C27–H29_Å": 2.77, "bonded": "H to 1 Ir"}}, "at_the_top": {"bonds_to_the_slab_Å": {"H29–Ir(s)": [1.67]}, "own_bonds_Å": {"C2–C6": 1.53, "Ir1–C9": 2.23, "C6–C9": 1.5, "Ir1–C10": 2.24, "C9–C10": 1.44, "Ir1–C12": 2.22, "C10–C12": 1.44, "Ir1–C14": 2.19, "C12–C14": 1.44, "Ir1–C16": 2.2, "C9–C16": 1.45, "C14–C16": 1.43, "Ir1–C18": 2.18, "Ir1–C20": 2.17, "C18–C20": 1.43, "Ir1–C22": 2.19, "C20–C22": 1.43, "C22–C24": 1.51, "C24–C27": 1.52, "Ir1–C30": 2.16, "C18–C30": 1.44, "C27–C30": 1.43}, "bader_charge_e": 0.63, "bader_charges_e": {"Ir1": 0.55, "C2": 0.03, "C6": 0.07, "C9": -0.07, "C10": -0.08, "C12": -0.09, "C14": -0.1, "C16": -0.1, "C18": -0.08, "C20": -0.08, "C22": -0.08, "C24": 0.08, "C27": -0.04, "C30": -0.09}, "work_function_eV": {"the_layer_alone": 6.11, "with_it": 3.83}, "wavenumbers_cm-1": "419i 19 21 33 41 51 61 79 101 121 140 167 228 241 251 334 335 357 374 392 433 439 470 537 566 572 581 592 616 659 765 788 813 817 826 847 857 875 884 887 891 901 917 944 965 969 995 1008 1023 1027 1039 1042 1060 1072 1110 1123 1182 1184 1213 1249 1284 1294 1296 1336 1354 1365 1368 1382 1395 1417 1421 1423 1436 1445 1448 1452 1662 2892 2917 2935 2955 2996 3007 3018 3038 3064 3066 3095 3106 3137 3143 3150 3158", "to_the_nearest_spectators_Å": ["H8–O(l) 2.53", "H4–O(l) 2.94", "H26–O(l) 3.20"], "structure_Å": "Ir1 0.00 0.00 5.15; C2 -2.33 2.87 3.70; H3 -2.35 1.89 3.19; H4 -2.49 3.64 2.94; H5 -3.19 2.91 4.39; C6 -1.00 3.10 4.42; H7 -1.01 4.10 4.89; H8 -0.18 3.13 3.68; C9 -0.68 2.10 5.48; C10 -1.59 1.22 6.16; H11 -2.65 1.12 5.95; C12 -0.86 0.46 7.14; H13 -1.27 -0.29 7.81; C14 0.52 0.88 7.09; H15 1.33 0.51 7.71; C16 0.63 1.89 6.08; H17 1.54 2.42 5.79; C18 -0.77 -1.31 3.59; H19 -1.83 -1.44 3.37; C20 -0.10 -2.09 4.59; H21 -0.66 -2.80 5.19; C22 1.27 -1.76 4.84; H23 1.74 -2.21 5.71; C24 2.15 -1.37 3.67; H25 3.14 -1.05 4.01; H26 2.30 -2.19 2.95; C27 1.41 -0.20 3.05; H28 1.90 0.78 2.95; H29 1.79 -0.47 1.56; C30 -0.02 -0.23 3.00; H31 -0.55 0.53 2.42; Ir(s) 1.87 -0.49 -0.11; O(l) 0.43 3.42 1.24; O(l) -4.86 3.43 1.21; O(l) 4.55 -3.67 1.21"}}, "notes": ["In RPBE the reactant lies above the free molecule at this structure, so barriers and rates from that state mean little there."], "doubts": ["The barrier to getting through the layer from the gas has no estimate here, and may be what limits this step.", "Some of these results are doubtful; see the notes after them."], "notes_on_the_results": {"doubts": ["In rev-vdW-DF2 1 of 5 starts of Ir(EtCp)(chd)* didn't stay as they were. The lowest of those became IrH(cyclo[CCHCH2CH2CHCH])(EtCp)*, 0.15 eV below the given state, which may be short-lived."]}, "run_times": ["a search for a fragment's layers with the learned potential PET-MAD (179 atoms): 2,130 s on 16 vCPUs (AMD EPYC).", "anneals by molecular dynamics, and relaxations with a learned potential, and not DFT (158 atoms): 141 s on one shared H100.", "relaxations with a learned potential, and not DFT (158 atoms): 1 s on one shared H100.", "rev-vdW-DF2 relaxation of a slab in our DFT code, 4 runs (158 atoms): 162 to 243 s each on 16 vCPUs (AMD EPYC).", "a run of our DFT code that needed more memory, 3 runs (158 to 189 atoms): 204 to 289 s each on 16 vCPUs (AMD EPYC).", "rev-vdW-DF2 single point on a slab in our DFT code, with a search for lower electronic states, 2 runs (158 atoms): 683 to 793 s each on 32 vCPUs (AMD EPYC).", "a search for a fragment's poses with the learned potential PET-MAD (181 atoms): 1,815 s on 16 vCPUs (AMD EPYC).", "a search for a step's saddles with the learned potential PET-MAD, 2 runs (181 to 189 atoms): 3,012 to 6,959 s each on 16 vCPUs (AMD EPYC, Intel Xeon).", "a search for a fragment's poses among spectators with the learned potential PET-MAD (189 atoms): 1,048 s on 16 vCPUs (AMD EPYC).", "rev-vdW-DF2 search for a saddle and its ends in our DFT code, with the learned potential PET-MAD choosing the steps (189 atoms): 15,702 s on 16 vCPUs (Intel Xeon).", "r²SCAN+rVV10 single point on a slab in our DFT code, with a search for lower electronic states, 2 runs (158 to 189 atoms): 733 to 1,303 s each on 16 vCPUs (AMD EPYC, Intel Xeon).", "optB88-vdW single point on a slab in our DFT code, with a search for lower electronic states, 2 runs (158 to 189 atoms): 217 to 476 s each on 16 vCPUs (AMD EPYC, Intel Xeon).", "RPBE single point on a slab in our DFT code, with a search for lower electronic states, 2 runs (158 to 189 atoms): 166 to 278 s each on 16 vCPUs (AMD EPYC).", "rev-vdW-DF2 single point on a slab in our DFT code, with a search for lower electronic states (158 atoms): 92 s on 16 vCPUs (AMD EPYC).", "a run of our DFT code that needed more memory (189 atoms): 1,231 s on 32 vCPUs (AMD EPYC).", "rev-vdW-DF2 single point on a slab in our DFT code, with a search for lower electronic states (189 atoms): 1,008 s on 60 vCPUs (AMD EPYC).", "rev-vdW-DF2 force constants of an adsorbate by finite differences in our DFT code, 6 runs (189 atoms): 2,082 to 6,620 s each on 16 vCPUs (AMD EPYC, Intel Xeon)."]}